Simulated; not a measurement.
{"material": "amorphous Ge₀.₆Ga₀.₄O₁.₈ on 4H-SiC", "family": "amorphous insulators on GaN and silicon carbide", "design": {"channel": "4H-SiC", "host": "Ge", "guest": "Ga", "share": 0.4, "nitrogen": 0}, "what": "one periodic stack of amorphous Ge₀.₆Ga₀.₄O₁.₈ and 4H-SiC(0001), with two interfaces", "formula": "Ga16C120Ge24H24O84Si120", "method": "Quenched from the melt with the learned potential PET-MAD, and partly relaxed in r²SCAN with the channel's inner planes held. The barriers use this stack's line-up, HSE06 edges for the channel, and dielectric-dependent PBE0 edges for the vibrating glass. The channel is two mirrored halves, whose backs are capped with hydrogen and face each other across a gap.", "check_against_measurements": {"summary": "Barriers for holes were compared with 18 photoemission values from three groups, mostly of simple oxides on GaN. A change of insulator within one group's values was 0.63 eV off, against 1.03 eV for predicting no change, but among the metal oxides alone it was hardly better than predicting no change. Barriers for electrons failed the same check (1.6 eV off, no better than no change), and oxynitrides, the interface's own dipole and the other properties are unchecked.", "properties": {"barrier for holes": {"bar": "missed, with an error in a change of 0.63 eV, where 0.5 was allowed and predicting no change gives 1.03", "least_change_taken_as_resolved": "0.65 eV"}}, "failed": {"barrier for electrons": "an error in a change of 1.63 eV, against a bar of 0.50 and 1.60 for predicting no change"}}, "known_limit": "Against 12 measured cases on GaN and SiC, ten of this method's conduction edges were within about 0.8 eV, as often high as low. MgO's was about 3 eV too low, and that of an oxide of Al and Ti 1.5 eV too high. So a change in the barrier for electrons between insulators was no better than predicting none.", "caveats": ["By our own rule, a cell is partly crystallised if its cations' strongest Bragg peak is over half a perfect crystal's. Glassy ones have 0.15 to 0.4 of it, and some lie between.", "The hybrid's gaps of these glasses can miss those of real films by about 2 eV either way. Silica's is 9.9 eV against a measured 8.9 (Afanas'ev and Stesmans, 2000), and MgO's barriers on GaN are 2.3 eV for holes and 0.1 for electrons, against a measured 1.2 and 2.8 (Supardan and colleagues, 2019)."], "quench_ps": 14.4, "partly_crystallised": false, "strongest_bragg_peak_of_the_cations": 0.229, "barriers_ev": {"electrons": -0.394, "holes": 3.15}, "r2scan_gap_at_one_k_point_ev": 1.481, "largest_force_left_ev_angstrom": 0.046, "structure_from_learned_potential": {"lattice_angstrom": [[9.228, 5.328, 0.0], [-9.228, 5.328, 0.0], [0.0, 0.0, 46.643]], "sites_fractional": [["Si", 0.997, 0.5021, 0.587], ["Si", 0.1676, 0.8387, 0.5859], ["Si", 0.9993, 0.0008, 0.5866], ["Si", 0.1701, 0.3395, 0.5863], ["Si", 0.3319, 0.6778, 0.5875], ["Si", 0.3301, 0.1671, 0.5864], ["Si", 0.498, 0.5005, 0.5873], ["Si", 0.6606, 0.8285, 0.5887], ["Si", 0.5034, 0.0045, 0.5862], ["Si", 0.6641, 0.3354, 0.588], ["Si", 0.8362, 0.6676, 0.5878], ["Si", 0.8394, 0.1725, 0.5899], ["C", 0.1637, 0.6698, 0.5739], ["C", 0.3351, 0.0034, 0.573], ["C", 0.1657, 0.1703, 0.5733], ["C", 0.3346, 0.5083, 0.5744], ["C", 0.5005, 0.8362, 0.5734], ["C", 0.4971, 0.3333, 0.574], ["C", 0.667, 0.6663, 0.5747], ["C", 0.8299, 0.9996, 0.576], ["C", 0.6712, 0.1712, 0.575], ["C", 0.8312, 0.4997, 0.5737], ["C", 0.0007, 0.8358, 0.5732], ["C", 0.0023, 0.3372, 0.5741], ["Si", 0.166, 0.667, 0.5334], ["Si", 0.3337, 0.0007, 0.533], ["Si", 0.1664, 0.1673, 0.5332], ["Si", 0.3336, 0.5019, 0.5337], ["Si", 0.5002, 0.8335, 0.5334], ["Si", 0.4997, 0.3333, 0.5336], ["Si", 0.6668, 0.6667, 0.534], ["Si", 0.8321, 0.9998, 0.5344], ["Si", 0.6681, 0.1678, 0.5341], ["Si", 0.8327, 0.4997, 0.5336], ["Si", 0.9999, 0.8334, 0.5332], ["Si", 0.0, 0.3337, 0.5337], ["C", 0.1667, 0.5, 0.5202], ["C", 0.3333, 0.8333, 0.5202], ["C", 0.1667, 1.0, 0.5202], ["C", 0.3333, 0.3333, 0.5202], ["C", 0.5, 0.6667, 0.5202], ["C", 0.5, 0.1667, 0.5202], ["C", 0.6667, 0.5, 0.5202], ["C", 0.8333, 0.8333, 0.5202], ["C", 0.6667, 1.0, 0.5202], ["C", 0.8333, 0.3333, 0.5202], ["C", 0.0, 0.6667, 0.5202], ["C", 0.0, 0.1667, 0.5202], ["Si", 0.1667, 0.5, 0.4796], ["Si", 0.3333, 0.8333, 0.4796], ["Si", 0.1667, 1.0, 0.4796], ["Si", 0.3333, 0.3333, 0.4796], ["Si", 0.5, 0.6667, 0.4796], ["Si", 0.5, 0.1667, 0.4796], ["Si", 0.6667, 0.5, 0.4796], ["Si", 0.8333, 0.8333, 0.4796], ["Si", 0.6667, 1.0, 0.4796], ["Si", 0.8333, 0.3333, 0.4796], ["Si", 0.0, 0.6667, 0.4796], ["Si", 0.0, 0.1667, 0.4796], ["C", 0.1667, 0.6667, 0.466], ["C", 0.3333, 0.0, 0.466], ["C", 0.1667, 0.1667, 0.466], ["C", 0.3333, 0.5, 0.466], ["C", 0.5, 0.8333, 0.466], ["C", 0.5, 0.3333, 0.466], ["C", 0.6667, 0.6667, 0.466], ["C", 0.8333, 0.0, 0.466], ["C", 0.6667, 0.1667, 0.466], ["C", 0.8333, 0.5, 0.466], ["C", 0.0, 0.8333, 0.466], ["C", 0.0, 0.3333, 0.466], ["Si", 0.1667, 0.6667, 0.4256], ["Si", 0.3333, 0.0, 0.4256], ["Si", 0.1667, 0.1667, 0.4256], ["Si", 0.3333, 0.5, 0.4256], ["Si", 0.5, 0.8333, 0.4256], ["Si", 0.5, 0.3333, 0.4256], ["Si", 0.6667, 0.6667, 0.4256], ["Si", 0.8333, 0.0, 0.4256], ["Si", 0.6667, 0.1667, 0.4256], ["Si", 0.8333, 0.5, 0.4256], ["Si", 0.0, 0.8333, 0.4256], ["Si", 0.0, 0.3333, 0.4256], ["C", 1.0, 0.5, 0.4122], ["C", 0.1667, 0.8333, 0.4122], ["C", 0.0, 0.0, 0.4122], ["C", 0.1667, 0.3333, 0.4122], ["C", 0.3333, 0.6667, 0.4122], ["C", 0.3333, 0.1667, 0.4122], ["C", 0.5, 0.5, 0.4122], ["C", 0.6667, 0.8333, 0.4122], ["C", 0.5, 1.0, 0.4122], ["C", 0.6667, 0.3333, 0.4122], ["C", 0.8333, 0.6667, 0.4122], ["C", 0.8333, 0.1667, 0.4122], ["Si", 1.0, 0.5, 0.3716], ["Si", 0.1667, 0.8333, 0.3716], ["Si", 0.0, 0.0, 0.3716], ["Si", 0.1667, 0.3333, 0.3716], ["Si", 0.3333, 0.6667, 0.3716], ["Si", 0.3333, 0.1667, 0.3716], ["Si", 0.5, 0.5, 0.3716], ["Si", 0.6667, 0.8333, 0.3716], ["Si", 0.5, 1.0, 0.3716], ["Si", 0.6667, 0.3333, 0.3716], ["Si", 0.8333, 0.6667, 0.3716], ["Si", 0.8333, 0.1667, 0.3716], ["C", 0.1667, 0.6667, 0.3581], ["C", 0.3333, 0.0, 0.3581], ["C", 0.1667, 0.1667, 0.3581], ["C", 0.3333, 0.5, 0.3581], ["C", 0.5, 0.8333, 0.3581], ["C", 0.5, 0.3333, 0.3581], ["C", 0.6667, 0.6667, 0.3581], ["C", 0.8333, 0.0, 0.3581], ["C", 0.6667, 0.1667, 0.3581], ["C", 0.8333, 0.5, 0.3581], ["C", 0.0, 0.8333, 0.3581], ["C", 0.0, 0.3333, 0.3581], ["H", 0.1667, 0.6667, 0.3351], ["H", 0.3333, 0.0, 0.3351], ["H", 0.1667, 0.1667, 0.3351], ["H", 0.3333, 0.5, 0.3351], ["H", 0.5, 0.8333, 0.3351], ["H", 0.5, 0.3333, 0.3351], ["H", 0.6667, 0.6667, 0.3351], ["H", 0.8333, 0.0, 0.3351], ["H", 0.6667, 0.1667, 0.3351], ["H", 0.8333, 0.5, 0.3351], ["H", 0.0, 0.8333, 0.3351], ["H", 0.0, 0.3333, 0.3351], ["Si", 0.001, 0.5037, 0.999], ["Si", 0.1666, 0.8353, 0.9983], ["Si", 0.0021, 0.0057, 0.9995], ["Si", 0.1679, 0.3403, 0.0011], ["Si", 0.336, 0.6746, 0.9986], ["Si", 0.331, 0.1714, 0.9985], ["Si", 0.5017, 0.5041, 0.9983], ["Si", 0.6673, 0.8375, 0.0004], ["Si", 0.5008, 0.003, 0.002], ["Si", 0.6665, 0.3346, 0.9987], ["Si", 0.8358, 0.6702, 0.0002], ["Si", 0.8369, 0.1719, 0.0004], ["C", 0.1677, 0.6702, 0.013], ["C", 0.3319, 0.0038, 0.0123], ["C", 0.167, 0.1708, 0.0139], ["C", 0.3367, 0.5065, 0.0126], ["C", 0.5022, 0.8369, 0.0143], ["C", 0.4997, 0.336, 0.0121], ["C", 0.6685, 0.6702, 0.013], ["C", 0.8348, 0.0026, 0.0131], ["C", 0.6682, 0.1706, 0.0141], ["C", 0.8328, 0.5022, 0.0129], ["C", 0.0012, 0.8376, 0.0128], ["C", 0.0014, 0.3387, 0.0138], ["Si", 0.1669, 0.6672, 0.0533], ["Si", 0.3325, 0.0006, 0.0534], ["Si", 0.1668, 0.1672, 0.054], ["Si", 0.3341, 0.5014, 0.0534], ["Si", 0.5003, 0.8336, 0.0542], ["Si", 0.4997, 0.3336, 0.0532], ["Si", 0.6669, 0.667, 0.0537], ["Si", 0.8336, 0.0003, 0.0538], ["Si", 0.6671, 0.1677, 0.0541], ["Si", 0.8331, 0.5002, 0.0535], ["Si", 0.0003, 0.834, 0.0536], ["Si", 0.0002, 0.3346, 0.054], ["C", 0.1667, 0.5, 0.0674], ["C", 0.3333, 0.8333, 0.0674], ["C", 0.1667, 1.0, 0.0674], ["C", 0.3333, 0.3333, 0.0674], ["C", 0.5, 0.6667, 0.0674], ["C", 0.5, 0.1667, 0.0674], ["C", 0.6667, 0.5, 0.0674], ["C", 0.8333, 0.8333, 0.0674], ["C", 0.6667, 1.0, 0.0674], ["C", 0.8333, 0.3333, 0.0674], ["C", 0.0, 0.6667, 0.0674], ["C", 0.0, 0.1667, 0.0674], ["Si", 0.1667, 0.5, 0.108], ["Si", 0.3333, 0.8333, 0.108], ["Si", 0.1667, 1.0, 0.108], ["Si", 0.3333, 0.3333, 0.108], ["Si", 0.5, 0.6667, 0.108], ["Si", 0.5, 0.1667, 0.108], ["Si", 0.6667, 0.5, 0.108], ["Si", 0.8333, 0.8333, 0.108], ["Si", 0.6667, 1.0, 0.108], ["Si", 0.8333, 0.3333, 0.108], ["Si", 0.0, 0.6667, 0.108], ["Si", 0.0, 0.1667, 0.108], ["C", 0.1667, 0.6667, 0.1215], ["C", 0.3333, 0.0, 0.1215], ["C", 0.1667, 0.1667, 0.1215], ["C", 0.3333, 0.5, 0.1215], ["C", 0.5, 0.8333, 0.1215], ["C", 0.5, 0.3333, 0.1215], ["C", 0.6667, 0.6667, 0.1215], ["C", 0.8333, 0.0, 0.1215], ["C", 0.6667, 0.1667, 0.1215], ["C", 0.8333, 0.5, 0.1215], ["C", 0.0, 0.8333, 0.1215], ["C", 0.0, 0.3333, 0.1215], ["Si", 0.1667, 0.6667, 0.162], ["Si", 0.3333, 0.0, 0.162], ["Si", 0.1667, 0.1667, 0.162], ["Si", 0.3333, 0.5, 0.162], ["Si", 0.5, 0.8333, 0.162], ["Si", 0.5, 0.3333, 0.162], ["Si", 0.6667, 0.6667, 0.162], ["Si", 0.8333, 0.0, 0.162], ["Si", 0.6667, 0.1667, 0.162], ["Si", 0.8333, 0.5, 0.162], ["Si", 0.0, 0.8333, 0.162], ["Si", 0.0, 0.3333, 0.162], ["C", 1.0, 0.5, 0.1753], ["C", 0.1667, 0.8333, 0.1753], ["C", 0.0, 0.0, 0.1753], ["C", 0.1667, 0.3333, 0.1753], ["C", 0.3333, 0.6667, 0.1753], ["C", 0.3333, 0.1667, 0.1753], ["C", 0.5, 0.5, 0.1753], ["C", 0.6667, 0.8333, 0.1753], ["C", 0.5, 1.0, 0.1753], ["C", 0.6667, 0.3333, 0.1753], ["C", 0.8333, 0.6667, 0.1753], ["C", 0.8333, 0.1667, 0.1753], ["Si", 1.0, 0.5, 0.2159], ["Si", 0.1667, 0.8333, 0.2159], ["Si", 0.0, 0.0, 0.2159], ["Si", 0.1667, 0.3333, 0.2159], ["Si", 0.3333, 0.6667, 0.2159], ["Si", 0.3333, 0.1667, 0.2159], ["Si", 0.5, 0.5, 0.2159], ["Si", 0.6667, 0.8333, 0.2159], ["Si", 0.5, 1.0, 0.2159], ["Si", 0.6667, 0.3333, 0.2159], ["Si", 0.8333, 0.6667, 0.2159], ["Si", 0.8333, 0.1667, 0.2159], ["C", 0.1667, 0.6667, 0.2294], ["C", 0.3333, 0.0, 0.2294], ["C", 0.1667, 0.1667, 0.2294], ["C", 0.3333, 0.5, 0.2294], ["C", 0.5, 0.8333, 0.2294], ["C", 0.5, 0.3333, 0.2294], ["C", 0.6667, 0.6667, 0.2294], ["C", 0.8333, 0.0, 0.2294], ["C", 0.6667, 0.1667, 0.2294], ["C", 0.8333, 0.5, 0.2294], ["C", 0.0, 0.8333, 0.2294], ["C", 0.0, 0.3333, 0.2294], ["H", 0.1667, 0.6667, 0.2524], ["H", 0.3333, 0.0, 0.2524], ["H", 0.1667, 0.1667, 0.2524], ["H", 0.3333, 0.5, 0.2524], ["H", 0.5, 0.8333, 0.2524], ["H", 0.5, 0.3333, 0.2524], ["H", 0.6667, 0.6667, 0.2524], ["H", 0.8333, 0.0, 0.2524], ["H", 0.6667, 0.1667, 0.2524], ["H", 0.8333, 0.5, 0.2524], ["H", 0.0, 0.8333, 0.2524], ["H", 0.0, 0.3333, 0.2524], ["O", 0.1538, 0.8288, 0.9635], ["Ge", 0.6708, 0.3785, 0.8654], ["O", 0.6584, 0.3409, 0.6226], ["O", 0.3725, 0.5592, 0.6618], ["Ga", 0.6743, 0.6714, 0.9482], ["Ge", 0.1138, 0.3324, 0.8914], ["O", 0.4982, 0.9585, 0.7168], ["O", 0.4231, 0.6254, 0.7185], ["O", 0.4841, 0.4898, 0.6221], ["O", 0.9934, 0.4981, 0.6223], ["O", 0.8816, 0.5007, 0.7813], ["Ge", 0.6014, 0.8024, 0.7674], ["O", 0.9662, 0.2007, 0.8712], ["Ga", 0.0141, 0.4434, 0.7961], ["Ga", 0.8775, 0.5953, 0.8179], ["O", 0.4872, 0.8251, 0.6692], ["O", 0.6069, 0.1859, 0.6724], ["O", 0.9656, 0.7935, 0.8193], ["O", 0.1244, 0.4282, 0.7239], ["O", 0.8176, 0.5643, 0.8616], ["Ge", 0.5369, 0.4867, 0.796], ["O", 0.8384, 0.6744, 0.9638], ["O", 0.932, 0.0325, 0.8249], ["O", 0.6353, 0.807, 0.6233], ["O", 0.5041, 0.3146, 0.7805], ["Ge", 0.0745, 0.5401, 0.7037], ["O", 0.1663, 0.3378, 0.966], ["Ge", 0.1599, 0.1865, 0.9502], ["Ga", 0.708, 0.6533, 0.7109], ["Ga", 0.8813, 0.7267, 0.8882], ["Ga", 0.871, 0.9545, 0.7362], ["O", 0.9155, 0.2526, 0.7883], ["O", 0.2304, 0.7098, 0.7023], ["O", 0.6369, 0.0353, 0.922], ["O", 0.1179, 0.012, 0.6736], ["O", 0.8372, 0.1747, 0.9659], ["O", 0.1483, 0.2199, 0.914], ["Ge", 0.1626, 0.0021, 0.6387], ["Ge", 0.9079, 0.0229, 0.8619], ["Ga", 0.0599, 0.5946, 0.8717], ["O", 0.4734, 0.744, 0.911], ["O", 0.6597, 0.8283, 0.9641], ["O", 0.1982, 0.5392, 0.7796], ["Ge", 0.3282, 0.8981, 0.8462], ["Ge", 0.6069, 0.7674, 0.8882], ["Ga", 0.3099, 0.5174, 0.7499], ["O", 0.4825, 0.5781, 0.7723], ["O", 0.0718, 0.4681, 0.8961], ["O", 0.459, 0.9764, 0.872], ["O", 0.013, 0.024, 0.9639], ["O", 0.9884, 0.4372, 0.6736], ["O", 0.7475, 0.4916, 0.6728], ["O", 0.678, 0.5074, 0.7356], ["O", 0.966, 0.9191, 0.7684], ["Ge", 0.414, 0.7747, 0.7076], ["Ge", 0.8777, 0.8754, 0.8044], ["O", 0.2667, 0.4204, 0.8696], ["O", 0.4419, 0.196, 0.7158], ["Ge", 0.3339, 0.3898, 0.6495], ["O", 0.3514, 0.6989, 0.9644], ["O", 0.6944, 0.8262, 0.7995], ["O", 0.1792, 0.3515, 0.6224], ["O", 0.3506, 0.0564, 0.8267], ["Ge", 0.1367, 0.9144, 0.762], ["Ge", 0.5021, 0.1824, 0.8079], ["O", 0.1853, 0.8598, 0.6219], ["Ga", 0.3752, 0.2249, 0.7482], ["Ge", 0.5476, 0.7016, 0.6538], ["Ge", 0.4666, 0.0761, 0.6958], ["Ga", 0.6792, 0.1692, 0.9501], ["O", 0.853, 0.6691, 0.6218], ["O", 0.9616, 0.9142, 0.8785], ["O", 0.9818, 0.1189, 0.7165], ["O", 0.4336, 0.3204, 0.6666], ["O", 0.749, 0.2773, 0.7417], ["O", 0.7173, 0.7115, 0.9088], ["Ge", 0.8081, 0.4631, 0.746], ["Ge", 0.3803, 0.8672, 0.6434], ["O", 0.3257, 0.7068, 0.6223], ["O", 0.5026, 0.0054, 0.6211], ["O", 0.0423, 0.7213, 0.6719], ["O", 0.52, 0.3851, 0.8786], ["O", 0.1743, 0.9255, 0.7248], ["O", 0.5184, 0.5162, 0.9634], ["Ga", 0.5028, 0.849, 0.9446], ["O", 0.1617, 0.7871, 0.8626], ["O", 0.6633, 0.3197, 0.9637], ["O", 0.4088, 0.4105, 0.8233], ["O", 0.8674, 0.1921, 0.6243], ["O", 0.9969, 0.5096, 0.9642], ["O", 0.3105, 0.1568, 0.6218], ["O", 0.0139, 0.9983, 0.6213], ["O", 0.7241, 0.2746, 0.8841], ["Ga", 0.906, 0.5796, 0.649], ["O", 0.7121, 0.5922, 0.805], ["O", 0.6745, 0.7037, 0.6759], ["O", 0.2689, 0.0826, 0.7733], ["O", 0.1428, 0.771, 0.7766], ["O", 0.0026, 0.5258, 0.8309], ["O", 0.5858, 0.1028, 0.789], ["Ga", 0.0162, 0.3441, 0.6435], ["O", 0.3116, 0.1764, 0.9631], ["Ge", 0.4371, 0.4656, 0.8591], ["Ge", 0.1376, 0.2767, 0.7103], ["Ga", 0.2885, 0.741, 0.7881], ["O", 0.7153, 0.9463, 0.8725], ["O", 0.3318, 0.9599, 0.6687], ["Ga", 0.6382, 0.077, 0.8847], ["O", 0.9576, 0.5716, 0.7241], ["O", 0.9806, 0.658, 0.9077], ["O", 0.7393, 0.008, 0.7567], ["O", 0.6873, 0.7831, 0.7367], ["O", 0.5099, 0.0034, 0.9669], ["O", 0.5553, 0.6549, 0.8584], ["O", 0.2819, 0.3279, 0.7364], ["Ga", 0.0119, 0.6664, 0.9462], ["Ge", 0.0588, 0.8549, 0.6951], ["O", 0.4367, 0.7951, 0.7619], ["Ge", 0.7516, 0.1679, 0.7702], ["Ge", 0.6035, 0.3372, 0.6586], ["O", 0.639, 0.3199, 0.8293], ["O", 0.8976, 0.8178, 0.7116], ["O", 0.3659, 0.7941, 0.8228], ["O", 0.164, 0.2975, 0.6728]]}, "structure_after_r2scan": {"lattice_angstrom": [[9.228, 5.328, 0.0], [-9.228, 5.328, 0.0], [0.0, 0.0, 46.643]], "sites_fractional": [["Si", 0.9965, 0.4989, 0.5872], ["Si", 0.1654, 0.8353, 0.5862], ["Si", 0.9968, 0.9979, 0.587], ["Si", 0.1696, 0.335, 0.5871], ["Si", 0.3312, 0.6726, 0.5877], ["Si", 0.3286, 0.1642, 0.587], ["Si", 0.5002, 0.4995, 0.5875], ["Si", 0.6605, 0.8243, 0.5886], ["Si", 0.5023, 0.9998, 0.5865], ["Si", 0.6638, 0.3308, 0.5881], ["Si", 0.8349, 0.6653, 0.5877], ["Si", 0.8355, 0.1671, 0.5891], ["C", 0.1631, 0.6666, 0.5743], ["C", 0.3344, 0.0009, 0.5738], ["C", 0.1645, 0.1668, 0.5737], ["C", 0.3343, 0.504, 0.575], ["C", 0.4995, 0.8323, 0.5737], ["C", 0.4966, 0.3309, 0.5748], ["C", 0.667, 0.6637, 0.5743], ["C", 0.8284, 0.9961, 0.5757], ["C", 0.6686, 0.1671, 0.5747], ["C", 0.8305, 0.4971, 0.574], ["C", 0.9989, 0.8333, 0.5733], ["C", 0.0019, 0.3342, 0.5745], ["Si", 0.1658, 0.6666, 0.5335], ["Si", 0.3336, 0.0005, 0.5333], ["Si", 0.1662, 0.1667, 0.5333], ["Si", 0.3336, 0.5012, 0.5338], ["Si", 0.5001, 0.8329, 0.5335], ["Si", 0.4993, 0.3327, 0.5338], ["Si", 0.6668, 0.6661, 0.5338], ["Si", 0.8318, 0.9989, 0.5342], ["Si", 0.6674, 0.1669, 0.5339], ["Si", 0.8327, 0.4993, 0.5337], ["Si", 0.9995, 0.8331, 0.5333], ["Si", 0.0003, 0.3334, 0.5337], ["C", 0.1667, 0.5, 0.5202], ["C", 0.3333, 0.8333, 0.5202], ["C", 0.1667, 1.0, 0.5202], ["C", 0.3333, 0.3333, 0.5202], ["C", 0.5, 0.6667, 0.5202], ["C", 0.5, 0.1667, 0.5202], ["C", 0.6667, 0.5, 0.5202], ["C", 0.8333, 0.8333, 0.5202], ["C", 0.6667, 1.0, 0.5202], ["C", 0.8333, 0.3333, 0.5202], ["C", 0.0, 0.6667, 0.5202], ["C", 0.0, 0.1667, 0.5202], ["Si", 0.1667, 0.5, 0.4796], ["Si", 0.3333, 0.8333, 0.4796], ["Si", 0.1667, 1.0, 0.4796], ["Si", 0.3333, 0.3333, 0.4796], ["Si", 0.5, 0.6667, 0.4796], ["Si", 0.5, 0.1667, 0.4796], ["Si", 0.6667, 0.5, 0.4796], ["Si", 0.8333, 0.8333, 0.4796], ["Si", 0.6667, 1.0, 0.4796], ["Si", 0.8333, 0.3333, 0.4796], ["Si", 0.0, 0.6667, 0.4796], ["Si", 0.0, 0.1667, 0.4796], ["C", 0.1667, 0.6667, 0.466], ["C", 0.3333, 0.0, 0.466], ["C", 0.1667, 0.1667, 0.466], ["C", 0.3333, 0.5, 0.466], ["C", 0.5, 0.8333, 0.466], ["C", 0.5, 0.3333, 0.466], ["C", 0.6667, 0.6667, 0.466], ["C", 0.8333, 0.0, 0.466], ["C", 0.6667, 0.1667, 0.466], ["C", 0.8333, 0.5, 0.466], ["C", 0.0, 0.8333, 0.466], ["C", 0.0, 0.3333, 0.466], ["Si", 0.1667, 0.6667, 0.4256], ["Si", 0.3333, 0.0, 0.4256], ["Si", 0.1667, 0.1667, 0.4256], ["Si", 0.3333, 0.5, 0.4256], ["Si", 0.5, 0.8333, 0.4256], ["Si", 0.5, 0.3333, 0.4256], ["Si", 0.6667, 0.6667, 0.4256], ["Si", 0.8333, 0.0, 0.4256], ["Si", 0.6667, 0.1667, 0.4256], ["Si", 0.8333, 0.5, 0.4256], ["Si", 0.0, 0.8333, 0.4256], ["Si", 0.0, 0.3333, 0.4256], ["C", 1.0, 0.5, 0.4122], ["C", 0.1667, 0.8333, 0.4122], ["C", 0.0, 0.0, 0.4122], ["C", 0.1667, 0.3333, 0.4122], ["C", 0.3333, 0.6667, 0.4122], ["C", 0.3333, 0.1667, 0.4122], ["C", 0.5, 0.5, 0.4122], ["C", 0.6667, 0.8333, 0.4122], ["C", 0.5, 1.0, 0.4122], ["C", 0.6667, 0.3333, 0.4122], ["C", 0.8333, 0.6667, 0.4122], ["C", 0.8333, 0.1667, 0.4122], ["Si", 1.0, 0.5, 0.3716], ["Si", 0.1667, 0.8333, 0.3716], ["Si", 0.0, 0.0, 0.3716], ["Si", 0.1667, 0.3333, 0.3716], ["Si", 0.3333, 0.6667, 0.3716], ["Si", 0.3333, 0.1667, 0.3716], ["Si", 0.5, 0.5, 0.3716], ["Si", 0.6667, 0.8333, 0.3716], ["Si", 0.5, 1.0, 0.3716], ["Si", 0.6667, 0.3333, 0.3716], ["Si", 0.8333, 0.6667, 0.3716], ["Si", 0.8333, 0.1667, 0.3716], ["C", 0.1667, 0.6667, 0.3581], ["C", 0.3333, 0.0, 0.3581], ["C", 0.1667, 0.1667, 0.3581], ["C", 0.3333, 0.5, 0.3581], ["C", 0.5, 0.8333, 0.3581], ["C", 0.5, 0.3333, 0.3581], ["C", 0.6667, 0.6667, 0.3581], ["C", 0.8333, 0.0, 0.3581], ["C", 0.6667, 0.1667, 0.3581], ["C", 0.8333, 0.5, 0.3581], ["C", 0.0, 0.8333, 0.3581], ["C", 0.0, 0.3333, 0.3581], ["H", 0.1667, 0.6667, 0.3351], ["H", 0.3333, 0.0, 0.3351], ["H", 0.1667, 0.1667, 0.3351], ["H", 0.3333, 0.5, 0.3351], ["H", 0.5, 0.8333, 0.3351], ["H", 0.5, 0.3333, 0.3351], ["H", 0.6667, 0.6667, 0.3351], ["H", 0.8333, 0.0, 0.3351], ["H", 0.6667, 0.1667, 0.3351], ["H", 0.8333, 0.5, 0.3351], ["H", 0.0, 0.8333, 0.3351], ["H", 0.0, 0.3333, 0.3351], ["Si", 0.0006, 0.4991, 0.9995], ["Si", 0.1657, 0.8309, 0.9985], ["Si", 0.0015, 0.0017, 0.0], ["Si", 0.1673, 0.3359, 0.0011], ["Si", 0.3352, 0.6703, 0.9989], ["Si", 0.3317, 0.167, 0.9994], ["Si", 0.5003, 0.4989, 0.999], ["Si", 0.6672, 0.833, 0.0006], ["Si", 0.5002, 0.9986, 0.002], ["Si", 0.6656, 0.3297, 0.9987], ["Si", 0.8363, 0.6661, 0.0005], ["Si", 0.8358, 0.1678, 0.0003], ["C", 0.1673, 0.6666, 0.0131], ["C", 0.3318, 0.9994, 0.0124], ["C", 0.1669, 0.1675, 0.0141], ["C", 0.3355, 0.5026, 0.0127], ["C", 0.5019, 0.8331, 0.0142], ["C", 0.4999, 0.3324, 0.0124], ["C", 0.6685, 0.6664, 0.0129], ["C", 0.834, 0.9991, 0.0131], ["C", 0.6674, 0.1665, 0.0141], ["C", 0.8323, 0.4982, 0.0129], ["C", 0.0009, 0.8341, 0.0129], ["C", 0.0009, 0.3344, 0.0138], ["Si", 0.1668, 0.6666, 0.0535], ["Si", 0.3324, 0.9997, 0.0535], ["Si", 0.1667, 0.1667, 0.0541], ["Si", 0.3337, 0.5007, 0.0535], ["Si", 0.5004, 0.833, 0.0542], ["Si", 0.4999, 0.333, 0.0534], ["Si", 0.667, 0.6665, 0.0538], ["Si", 0.8333, 0.9997, 0.0538], ["Si", 0.667, 0.167, 0.0541], ["Si", 0.8329, 0.4994, 0.0536], ["Si", 0.0002, 0.8334, 0.0537], ["Si", 0.0001, 0.3339, 0.054], ["C", 0.1667, 0.5, 0.0674], ["C", 0.3333, 0.8333, 0.0674], ["C", 0.1667, 1.0, 0.0674], ["C", 0.3333, 0.3333, 0.0674], ["C", 0.5, 0.6667, 0.0674], ["C", 0.5, 0.1667, 0.0674], ["C", 0.6667, 0.5, 0.0674], ["C", 0.8333, 0.8333, 0.0674], ["C", 0.6667, 1.0, 0.0674], ["C", 0.8333, 0.3333, 0.0674], ["C", 0.0, 0.6667, 0.0674], ["C", 0.0, 0.1667, 0.0674], ["Si", 0.1667, 0.5, 0.108], ["Si", 0.3333, 0.8333, 0.108], ["Si", 0.1667, 1.0, 0.108], ["Si", 0.3333, 0.3333, 0.108], ["Si", 0.5, 0.6667, 0.108], ["Si", 0.5, 0.1667, 0.108], ["Si", 0.6667, 0.5, 0.108], ["Si", 0.8333, 0.8333, 0.108], ["Si", 0.6667, 1.0, 0.108], ["Si", 0.8333, 0.3333, 0.108], ["Si", 0.0, 0.6667, 0.108], ["Si", 0.0, 0.1667, 0.108], ["C", 0.1667, 0.6667, 0.1215], ["C", 0.3333, 0.0, 0.1215], ["C", 0.1667, 0.1667, 0.1215], ["C", 0.3333, 0.5, 0.1215], ["C", 0.5, 0.8333, 0.1215], ["C", 0.5, 0.3333, 0.1215], ["C", 0.6667, 0.6667, 0.1215], ["C", 0.8333, 0.0, 0.1215], ["C", 0.6667, 0.1667, 0.1215], ["C", 0.8333, 0.5, 0.1215], ["C", 0.0, 0.8333, 0.1215], ["C", 0.0, 0.3333, 0.1215], ["Si", 0.1667, 0.6667, 0.162], ["Si", 0.3333, 0.0, 0.162], ["Si", 0.1667, 0.1667, 0.162], ["Si", 0.3333, 0.5, 0.162], ["Si", 0.5, 0.8333, 0.162], ["Si", 0.5, 0.3333, 0.162], ["Si", 0.6667, 0.6667, 0.162], ["Si", 0.8333, 0.0, 0.162], ["Si", 0.6667, 0.1667, 0.162], ["Si", 0.8333, 0.5, 0.162], ["Si", 0.0, 0.8333, 0.162], ["Si", 0.0, 0.3333, 0.162], ["C", 1.0, 0.5, 0.1753], ["C", 0.1667, 0.8333, 0.1753], ["C", 0.0, 0.0, 0.1753], ["C", 0.1667, 0.3333, 0.1753], ["C", 0.3333, 0.6667, 0.1753], ["C", 0.3333, 0.1667, 0.1753], ["C", 0.5, 0.5, 0.1753], ["C", 0.6667, 0.8333, 0.1753], ["C", 0.5, 1.0, 0.1753], ["C", 0.6667, 0.3333, 0.1753], ["C", 0.8333, 0.6667, 0.1753], ["C", 0.8333, 0.1667, 0.1753], ["Si", 1.0, 0.5, 0.2159], ["Si", 0.1667, 0.8333, 0.2159], ["Si", 0.0, 0.0, 0.2159], ["Si", 0.1667, 0.3333, 0.2159], ["Si", 0.3333, 0.6667, 0.2159], ["Si", 0.3333, 0.1667, 0.2159], ["Si", 0.5, 0.5, 0.2159], ["Si", 0.6667, 0.8333, 0.2159], ["Si", 0.5, 1.0, 0.2159], ["Si", 0.6667, 0.3333, 0.2159], ["Si", 0.8333, 0.6667, 0.2159], ["Si", 0.8333, 0.1667, 0.2159], ["C", 0.1667, 0.6667, 0.2294], ["C", 0.3333, 0.0, 0.2294], ["C", 0.1667, 0.1667, 0.2294], ["C", 0.3333, 0.5, 0.2294], ["C", 0.5, 0.8333, 0.2294], ["C", 0.5, 0.3333, 0.2294], ["C", 0.6667, 0.6667, 0.2294], ["C", 0.8333, 0.0, 0.2294], ["C", 0.6667, 0.1667, 0.2294], ["C", 0.8333, 0.5, 0.2294], ["C", 0.0, 0.8333, 0.2294], ["C", 0.0, 0.3333, 0.2294], ["H", 0.1667, 0.6667, 0.2524], ["H", 0.3333, 0.0, 0.2524], ["H", 0.1667, 0.1667, 0.2524], ["H", 0.3333, 0.5, 0.2524], ["H", 0.5, 0.8333, 0.2524], ["H", 0.5, 0.3333, 0.2524], ["H", 0.6667, 0.6667, 0.2524], ["H", 0.8333, 0.0, 0.2524], ["H", 0.6667, 0.1667, 0.2524], ["H", 0.8333, 0.5, 0.2524], ["H", 0.0, 0.8333, 0.2524], ["H", 0.0, 0.3333, 0.2524], ["O", 0.1515, 0.8211, 0.9636], ["Ge", 0.6644, 0.3435, 0.8668], ["O", 0.662, 0.3302, 0.6229], ["O", 0.3756, 0.534, 0.6637], ["Ga", 0.6725, 0.6593, 0.9492], ["Ge", 0.1102, 0.2968, 0.8903], ["O", 0.5094, 0.9254, 0.7169], ["O", 0.4396, 0.6042, 0.7207], ["O", 0.4952, 0.4941, 0.6232], ["O", 0.9909, 0.4918, 0.6231], ["O", 0.8952, 0.4755, 0.783], ["Ge", 0.6157, 0.7734, 0.7685], ["O", 0.9429, 0.1544, 0.8765], ["Ga", 0.0277, 0.4223, 0.7986], ["Ga", 0.8787, 0.5627, 0.8202], ["O", 0.5059, 0.7988, 0.6687], ["O", 0.6184, 0.1636, 0.6733], ["O", 0.9675, 0.7608, 0.8235], ["O", 0.1415, 0.4018, 0.7248], ["O", 0.7971, 0.5327, 0.8616], ["Ge", 0.5473, 0.4526, 0.7955], ["O", 0.8396, 0.6674, 0.9637], ["O", 0.9395, 0.0016, 0.8272], ["O", 0.6363, 0.7952, 0.6233], ["O", 0.5187, 0.2805, 0.7803], ["Ge", 0.0857, 0.5079, 0.7032], ["O", 0.1666, 0.329, 0.966], ["Ge", 0.163, 0.1773, 0.9511], ["Ga", 0.7181, 0.6233, 0.7105], ["Ga", 0.8688, 0.6871, 0.8886], ["Ga", 0.8845, 0.9224, 0.7373], ["O", 0.9288, 0.2296, 0.7921], ["O", 0.2421, 0.6759, 0.7007], ["O", 0.6342, 0.0187, 0.9225], ["O", 0.125, 0.98, 0.6742], ["O", 0.8338, 0.1681, 0.9658], ["O", 0.1608, 0.2044, 0.9144], ["Ge", 0.1533, 0.9921, 0.638], ["Ge", 0.9036, 0.9839, 0.8638], ["Ga", 0.0841, 0.5827, 0.8739], ["O", 0.4699, 0.7288, 0.9112], ["O", 0.659, 0.8186, 0.964], ["O", 0.2108, 0.513, 0.7815], ["Ge", 0.3518, 0.8786, 0.8463], ["Ge", 0.5926, 0.7275, 0.8885], ["Ga", 0.3207, 0.4915, 0.751], ["O", 0.4914, 0.5489, 0.7736], ["O", 0.0952, 0.4484, 0.8956], ["O", 0.5055, 0.0021, 0.8642], ["O", 0.0129, 0.0178, 0.9645], ["O", 0.9959, 0.3847, 0.6764], ["O", 0.7631, 0.4676, 0.6737], ["O", 0.6958, 0.481, 0.736], ["O", 0.9723, 0.8777, 0.7699], ["Ge", 0.4264, 0.7434, 0.7054], ["Ge", 0.888, 0.845, 0.8061], ["O", 0.2385, 0.3424, 0.863], ["O", 0.4469, 0.1608, 0.7161], ["Ge", 0.3346, 0.3632, 0.6512], ["O", 0.3496, 0.6925, 0.9645], ["O", 0.7052, 0.7965, 0.8011], ["O", 0.1772, 0.3414, 0.6236], ["O", 0.3529, 0.016, 0.8227], ["Ge", 0.1468, 0.8827, 0.7627], ["Ge", 0.5161, 0.1507, 0.8085], ["O", 0.1729, 0.8516, 0.6219], ["Ga", 0.3868, 0.1969, 0.7486], ["Ge", 0.5534, 0.6623, 0.651], ["Ge", 0.4794, 0.046, 0.6964], ["Ga", 0.6754, 0.1599, 0.9499], ["O", 0.8454, 0.6659, 0.6222], ["O", 0.9586, 0.8784, 0.8812], ["O", 0.0118, 0.0914, 0.7214], ["O", 0.4542, 0.313, 0.6673], ["O", 0.7648, 0.2492, 0.7438], ["O", 0.7046, 0.6747, 0.909], ["Ge", 0.8245, 0.4356, 0.7472], ["Ge", 0.4061, 0.852, 0.6445], ["O", 0.3255, 0.6944, 0.623], ["O", 0.5066, 0.9966, 0.6216], ["O", 0.0466, 0.6833, 0.673], ["O", 0.5058, 0.339, 0.8788], ["O", 0.1816, 0.8819, 0.7256], ["O", 0.5152, 0.5071, 0.964], ["Ga", 0.503, 0.8385, 0.9449], ["O", 0.2012, 0.7755, 0.8679], ["O", 0.6606, 0.3114, 0.9637], ["O", 0.4195, 0.3696, 0.8224], ["O", 0.8574, 0.1812, 0.6236], ["O", 0.9965, 0.5011, 0.9647], ["O", 0.3051, 0.1551, 0.6232], ["O", 0.0074, 0.997, 0.6221], ["O", 0.7345, 0.2595, 0.8872], ["Ga", 0.9033, 0.5768, 0.6475], ["O", 0.723, 0.5628, 0.8033], ["O", 0.6758, 0.6692, 0.6756], ["O", 0.266, 0.0574, 0.7724], ["O", 0.1609, 0.7499, 0.7801], ["O", 0.0117, 0.5054, 0.834], ["O", 0.6056, 0.0736, 0.791], ["Ga", 0.008, 0.3343, 0.6408], ["O", 0.3141, 0.169, 0.964], ["Ge", 0.4217, 0.4149, 0.8583], ["Ge", 0.1573, 0.2509, 0.7117], ["Ga", 0.306, 0.715, 0.79], ["O", 0.7101, 0.9047, 0.8727], ["O", 0.3445, 0.9289, 0.6703], ["Ga", 0.6639, 0.061, 0.8853], ["O", 0.9778, 0.5416, 0.7261], ["O", 0.9839, 0.6326, 0.9071], ["O", 0.76, 0.981, 0.7586], ["O", 0.7023, 0.7518, 0.7381], ["O", 0.5092, 0.9959, 0.9667], ["O", 0.5254, 0.6053, 0.8603], ["O", 0.3035, 0.3077, 0.7376], ["Ga", 0.0133, 0.6569, 0.9465], ["Ge", 0.0708, 0.8231, 0.6953], ["O", 0.4549, 0.7733, 0.7646], ["Ge", 0.7708, 0.1407, 0.7721], ["Ge", 0.6154, 0.315, 0.6595], ["O", 0.6464, 0.29, 0.8304], ["O", 0.9078, 0.7882, 0.7112], ["O", 0.3734, 0.7547, 0.8258], ["O", 0.1825, 0.2566, 0.6747]]}, "definitions": "The barrier for holes is the channel's valence edge less the insulator's, and that for electrons is the insulator's conduction edge less the channel's. By our own rule, the glass's valence edge passes over one filled level for every 20 anions, which in oxides usually puts it 0.2 to 0.7 eV under the highest, and with nitrogen can put it further. Its conduction edge passes over up to as many empty levels that are spread over fewer than ten atoms.", "run_times": ["r²SCAN and HSE06 on the channel's crystal (8 atoms): 8 s on 16 vCPUs (Intel Xeon).", "melt, quench and vibrations of the glass with PET-MAD, 6 runs (112 atoms): 1,883 to 3,172 s each on 4 vCPUs (AMD EPYC).", "r²SCAN relaxation of the glass in the DFT code, 6 runs (112 atoms): 170 to 503 s each on 16 vCPUs (AMD EPYC, Intel Xeon).", "levels of the glass in the DFT code, once with HSE06 and twice with dielectric-dependent PBE0, 6 runs (112 atoms): 434 to 572 s each on 16 vCPUs (AMD EPYC).", "melt and quench of the insulator on the channel with PET-MAD, 10 runs (292 atoms): 1,064 to 2,584 s each on 16 vCPUs (AMD EPYC).", "r²SCAN relaxation of the stack in the DFT code, 10 runs (388 atoms): 235 to 606 s each on 16 vCPUs (AMD EPYC, Intel Xeon)."]}